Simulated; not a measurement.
{"formula": "Ti4PtIn", "space_group": "C2/m", "property": "Bader charges", "method": {"name": "r²SCAN, with Bader's analysis of the density", "program": "our DFT code", "known_error": "In our tests on over 100 crystals, our DFT code's and VASP's mean charges of an element differed by 0.01 e in the median, and by about 0.3 e at most, in perchlorates, where our DFT code's match a calculation with all the electrons."}, "notes": ["Sites are numbered by element in the order of the structure's list, and are given only where an element's atoms differ by 0.05 e or more.", "A Bader charge is not an oxidation state: in a salt it's usually smaller, and in an alloy it also counts how the atoms share the space.", "Our own script averages the atoms' charges, and gives any maximum of the density on a bond between two like atoms of a non-metal or metalloid to those atoms.", "Electrons between the atoms, as in an electride, count as an atom's unless the density has a maximum there.", "The values leave out spin–orbit coupling."], "structure": {"cell": {"a": 10.312, "b": 3.248, "c": 6.431, "beta": 107.89}, "sites": [["Ti", "4i", 0.3289, 0, 0.6781], ["Ti", "4i", 0.336, 0, 0.152], ["Pt", "2a", 0, 0, 0], ["In", "2c", 0, 0, 0.5]], "relaxed_in": "r²SCAN", "starting_structure": "a calculated one from the Alexandria database"}, "values": {"mean_charges_e": {"Ti": 0.73, "Pt": -1.99, "In": -0.94}, "charges_of_unlike_sites_e": {"Ti1": 0.64, "Ti2": 0.82}, "mean_basin_volumes_Å3": {"Ti": 13.5, "Pt": 25.1, "In": 23.2}}, "ground_state": {"method": "r²SCAN", "program": "our DFT code", "energy_above_hull_meV_per_atom": 102, "magnetic_order": "none"}, "run_times": {"this_property": ["Our DFT code, r²SCAN single point with Bader charges (6 atoms, 972 k-points): 61 s on 4 vCPUs (Intel Xeon)."]}}